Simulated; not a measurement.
{"formula": "CuWO4", "space_group": "P-1", "property": "a first look at the mean thermal expansion and, from orthorhombic up, each axis's", "method": {"name": "quasi-harmonic phonons in a learned potential, starting from the crystal as relaxed in r²SCAN", "program": "the learned potential PET-OMat", "settings": {"potential": "PET-OMat"}, "run_in": "PET-OMat", "by_quantity": ["bulk modulus: PET-OMat, Reuss's bound at 300 K, on a structure that the potential relaxed and DFT didn't", "Grüneisen parameter: PET-OMat, quasi-harmonic to first order, on a structure that the potential relaxed and DFT didn't, at 300 K", "heat capacity: PET-OMat, quasi-harmonic to first order, at constant pressure, on a structure that the potential relaxed and DFT didn't, at 300 K", "linear thermal expansion: PET-OMat, quasi-harmonic to first order, on a structure that the potential relaxed and DFT didn't, at 300 K; a mean over directions", "mean linear thermal expansion: PET-OMat, quasi-harmonic to first order, on a structure that the potential relaxed and DFT didn't; a mean over directions"], "in_general": "The potential, not DFT, relaxes the crystal, whose phonons are calculated with it pulled and pushed. Grüneisen's relation gives the expansion, at the volume of 0 K. A potential's phonons can change erratically with strain. Which axis expands most is often wrong. The potential gives the forces and stresses. Our own scripts relax the crystal and take its compliance and force constants by finite differences, phonopy interpolates those, and the scripts sum over the modes.", "caveats": ["This first-order formula was chosen here over the full quasi-harmonic one because it matched measured expansions better, and this crystal may have been among those compared."]}, "values": {"mean_linear_thermal_expansion_at_300_K_by_a_learned_potential_in_10⁻⁶/K": 5.2, "mean_linear_thermal_expansion_from_300_to_1000_K_by_a_learned_potential_in_10⁻⁶/K": 5.8, "mean_Grüneisen_parameter_at_300_K_by_a_learned_potential": 0.36, "thermal_pressure_coefficient_at_300_K_by_a_learned_potential_in_MPa/K": 0.94, "Reuss_bulk_modulus_at_300_K_by_a_learned_potential_in_GPa": "59.1 (and 61.2 at 0 K without vibrations)", "heat_capacity_at_constant_pressure_at_300_K_by_a_learned_potential_in_J/(K·mol_of_atoms)": 19.0, "thermal_expansion_along_a_at_300_K_by_a_learned_potential_in_10⁻⁶/K": null, "thermal_expansion_along_b_at_300_K_by_a_learned_potential_in_10⁻⁶/K": null, "thermal_expansion_along_c_at_300_K_by_a_learned_potential_in_10⁻⁶/K": null}, "structure": {"cell": {"a": 4.72, "b": 4.874, "c": 5.874, "alpha": 87.78, "beta": 82.03, "gamma": 86.96}, "sites": [["Cu", "2i", 0.0065, 0.2476, 0.3447], ["W", "2i", 0.4779, 0.2551, 0.8279], ["O", "2i", 0.2348, 0.9036, 0.3806], ["O", "2i", 0.2491, 0.4297, 0.649], ["O", "2i", 0.2832, 0.9485, 0.911], ["O", "2i", 0.2858, 0.4289, 0.1206]], "relaxed_in": "r²SCAN", "starting_structure": "a measured one from the Crystallography Open Database"}, "notes_on_the_results": {"notes": ["Thermal expansion, quasi-harmonic to first order, in the learned potential PET-OMat, which learned PBE. The potential itself relaxed the crystal, to 11.80 Å³ per atom, and every value here is for that structure, which DFT didn't relax. The phonons are on a dense mesh, with the crystal pulled and pushed a little. This tool gives the axes only where the symmetry is clearly orthorhombic or higher. It leaves out electrons, spins, defects, melting and other changes of phase, and any anharmonicity beyond the modes' shift with strain. PET-OMat learned the oxides and fluorides of W with a Hubbard U. PET-OMat takes no spins as input, and learned mostly from parallel ones.", "At 300 K the mean linear coefficient is 5.2 × 10⁻⁶/K. The mean coefficient is 3.1 at 100 K, 4.6 at 200 K, 5.6 at 400 K, 5.7 at 500 K, 5.9 at 700 K, 6.0 at 1000 K and 6.0 at 1300 K, and averages 5.8 from 300 to 1000 K. The modes and the stiffness are kept as at 0 K, so a real crystal's coefficient usually rises further when hot.", "At 300 K the coefficient is the mean Grüneisen parameter, 0.36, times the heat capacity, 2.66 J/(K cm³), over three times the bulk modulus, 60.2 GPa by Reuss's bound, all at the volume that zero-point motion gives at 0 K. The first two multiply to the thermal pressure coefficient, by which the pressure rises at fixed volume: 0.94 MPa/K.", "The lowest third of the modes, at 137 cm⁻¹ on average and with 39% of their kinetic energy on W, have a Grüneisen parameter of 0.49, and add 3.1 × 10⁻⁶/K to the mean coefficient. For the middle third (320 cm⁻¹, 81% on O) those are 0.29 and 1.6, and for the highest (629 cm⁻¹, 95% on O) 0.19 and 0.6.", "Zero-point motion changes the static crystal's volume by +0.31%, and warming to 300 K by a further +0.32%. That takes the bulk modulus from the static crystal's 61.2 GPa to 59.1. The heat capacity at 300 K is 19.0 J/(K·mol of atoms) at constant volume, and 19.0 at constant pressure."]}, "run_times": {"this_calculation": ["The learned potential PET-OMat, relaxation (12 atoms): 10 s on 4 vCPUs (Intel Xeon).", "The learned potential PET-OMat, relaxation, and quasi-harmonic phonons in supercells (12-atom unit cell): 57 s on 4 vCPUs (Intel Xeon).", "Together these used 4.5 vCPU-minutes."]}}